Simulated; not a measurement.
{"formula": "Zn3Ti2O7", "space_group": "Cmc2_1", "property": "Raman spectrum", "method": {"name": "harmonic modes at Γ, from force constants, Born charges and Raman tensors by perturbation theory in r²SCAN, with Placzek's formula for a powder's areas at 532 nm and 300 K, off resonance", "program": "The DFT code, with our own scripts for the modes, their symmetries and their areas", "known_error": "In our tests on 40 insulators, half of 110 measured Raman lines were met within 1.4%, and nine in ten within 7%; the line of largest area was the one that is measured strongest in 8 of 10 crystals (whose spectra we took from memory), and no efficiency was set against a measured one."}, "notes": ["Strongest means of largest area. Widths aren't calculated, and a narrow line may stand taller.", "Only a few kinds of bond are examined in naming a mode's motion, so it may also stretch others.", "Polar modes are given at their transverse frequencies, with only the Raman area that is scattered within about 15 cm⁻¹ of those. Their longitudinal and oblique waves scatter at other frequencies, and are left out of the lines, the total and the shares.", "The remaining notes are on the crystal's structure and ground state.", "The gap in r²SCAN is typically 20 to 30% too narrow, by our tests."], "caution": "Some of these results are doubtful; see the notes after them.", "values": {"lines_allowed_by_symmetry": 69, "strongest_line_cm-1": 206, "strongest_line_percent_of_area": 14, "strongest_line_efficiency_1e-9_per_cm_per_sr": 980, "total_efficiency_1e-9_per_cm_per_sr": 7200, "lines": [{"frequency_cm-1": 64, "symmetry": "B1", "area_percent_of_strongest": 14, "kinetic_energy_and_motion": "O 60%, Zn 24%, Ti 17%"}, {"frequency_cm-1": 68, "symmetry": "A1", "area_percent_of_strongest": 17, "kinetic_energy_and_motion": "Zn 62%, O 26%"}, {"frequency_cm-1": 97, "symmetry": "A2", "area_percent_of_strongest": 1, "kinetic_energy_and_motion": "Ti 52%, Zn 38%"}, {"frequency_cm-1": 101, "symmetry": "B2", "area_percent_of_strongest": "<1", "kinetic_energy_and_motion": "Zn 85%"}, {"frequency_cm-1": 107, "symmetry": "A1", "area_percent_of_strongest": 24, "kinetic_energy_and_motion": "Zn 92%"}, {"frequency_cm-1": 114, "symmetry": "A2", "area_percent_of_strongest": "<1", "kinetic_energy_and_motion": "Zn 81%"}, {"frequency_cm-1": 117, "symmetry": "B1", "area_percent_of_strongest": 17, "kinetic_energy_and_motion": "Zn 53%, Ti 38%"}, {"frequency_cm-1": 118, "symmetry": "B2", "area_percent_of_strongest": 52, "kinetic_energy_and_motion": "Ti 44%, Zn 43%"}, {"frequency_cm-1": 131, "symmetry": "B2", "area_percent_of_strongest": 12, "kinetic_energy_and_motion": "Zn 84%"}, {"frequency_cm-1": 131, "symmetry": "A2", "area_percent_of_strongest": 3, "kinetic_energy_and_motion": "Zn 73%"}, {"frequency_cm-1": 138, "symmetry": "A1", "area_percent_of_strongest": 20, "kinetic_energy_and_motion": "Zn 74%, O 22%"}, {"frequency_cm-1": 145, "symmetry": "A2", "area_percent_of_strongest": "<1", "kinetic_energy_and_motion": "Zn 48%, Ti 43%"}, {"frequency_cm-1": 150, "symmetry": "A2", "area_percent_of_strongest": "<1", "kinetic_energy_and_motion": "Zn 69%, Ti 18%"}, {"frequency_cm-1": 153, "symmetry": "A1", "area_percent_of_strongest": 94, "kinetic_energy_and_motion": "Ti 48%, Zn 41%"}, {"frequency_cm-1": 161, "symmetry": "B1", "area_percent_of_strongest": 3, "kinetic_energy_and_motion": "Zn 65%, Ti 27%"}, {"frequency_cm-1": 175, "symmetry": "B2", "area_percent_of_strongest": 22, "kinetic_energy_and_motion": "Zn 69%, Ti 25%"}, {"frequency_cm-1": 177, "symmetry": "B1", "area_percent_of_strongest": 16, "kinetic_energy_and_motion": "Zn 67%, O 21%"}, {"frequency_cm-1": 184, "symmetry": "A1", "area_percent_of_strongest": 29, "kinetic_energy_and_motion": "Zn 63%, O 34%"}, {"frequency_cm-1": 185, "symmetry": "B2", "area_percent_of_strongest": 10, "kinetic_energy_and_motion": "Zn 53%, O 44%"}, {"frequency_cm-1": 187, "symmetry": "A2", "area_percent_of_strongest": 1, "kinetic_energy_and_motion": "O 67%, Zn 22%"}, {"frequency_cm-1": 194, "symmetry": "B1", "area_percent_of_strongest": 8, "kinetic_energy_and_motion": "Zn 70%, Ti 26%"}, {"frequency_cm-1": 206, "symmetry": "A1", "area_percent_of_strongest": 100, "kinetic_energy_and_motion": "O 48%, Zn 29%, Ti 23%"}, {"frequency_cm-1": 209, "symmetry": "B2", "area_percent_of_strongest": 61, "kinetic_energy_and_motion": "Zn 58%, O 30%"}, {"frequency_cm-1": 217, "symmetry": "A1", "area_percent_of_strongest": 5, "kinetic_energy_and_motion": "O 59%, Zn 25%, Ti 17%"}, {"frequency_cm-1": 251, "symmetry": "B2", "area_percent_of_strongest": 7, "kinetic_energy_and_motion": "O 83%"}, {"frequency_cm-1": 256, "symmetry": "A2", "area_percent_of_strongest": 3, "kinetic_energy_and_motion": "Ti 51%, Zn 25%, O 23%"}, {"frequency_cm-1": 268, "symmetry": "B1", "area_percent_of_strongest": 3, "kinetic_energy_and_motion": "O 64%, Zn 19%, Ti 18%"}, {"frequency_cm-1": 288, "symmetry": "B1", "area_percent_of_strongest": 2, "kinetic_energy_and_motion": "O 68%, Ti 21%"}, {"frequency_cm-1": 290, "symmetry": "A1", "area_percent_of_strongest": "<1", "kinetic_energy_and_motion": "O 83%, Zn 17%"}, {"frequency_cm-1": 292, "symmetry": "A2", "area_percent_of_strongest": 2, "kinetic_energy_and_motion": "O 79%, Zn 19%"}, {"frequency_cm-1": 309, "symmetry": "A1", "area_percent_of_strongest": 28, "kinetic_energy_and_motion": "O 50%, Ti 44%"}, {"frequency_cm-1": 322, "symmetry": "B1", "area_percent_of_strongest": 6, "kinetic_energy_and_motion": "O 42%, Ti 38%, Zn 20%"}, {"frequency_cm-1": 327, "symmetry": "A1", "area_percent_of_strongest": 3, "kinetic_energy_and_motion": "O 83%; stretches Zn–O"}, {"frequency_cm-1": 328, "symmetry": "B2", "area_percent_of_strongest": 3, "kinetic_energy_and_motion": "O 60%, Ti 31%"}, {"frequency_cm-1": 328, "symmetry": "A2", "area_percent_of_strongest": 1, "kinetic_energy_and_motion": "O 79%; stretches Zn–O and Ti–O"}, {"frequency_cm-1": 335, "symmetry": "B2", "area_percent_of_strongest": 5, "kinetic_energy_and_motion": "Ti 57%, O 41%; stretches Ti–O"}, {"frequency_cm-1": 337, "symmetry": "B1", "area_percent_of_strongest": 3, "kinetic_energy_and_motion": "O 85%; stretches Zn–O"}, {"frequency_cm-1": 359, "symmetry": "A2", "area_percent_of_strongest": 3, "kinetic_energy_and_motion": "Ti 50%, O 44%"}, {"frequency_cm-1": 362, "symmetry": "A1", "area_percent_of_strongest": 9, "kinetic_energy_and_motion": "Ti 42%, O 40%, Zn 19%"}, {"frequency_cm-1": 369, "symmetry": "B2", "area_percent_of_strongest": 4, "kinetic_energy_and_motion": "O 71%, Ti 17%; stretches Zn–O"}, {"frequency_cm-1": 379, "symmetry": "B1", "area_percent_of_strongest": 5, "kinetic_energy_and_motion": "Ti 49%, O 48%; stretches Ti–O"}, {"frequency_cm-1": 381, "symmetry": "B2", "area_percent_of_strongest": 3, "kinetic_energy_and_motion": "O 67%, Ti 24%"}, {"frequency_cm-1": 397, "symmetry": "A1", "area_percent_of_strongest": 21, "kinetic_energy_and_motion": "O 85%; stretches Ti–O and Zn–O"}, {"frequency_cm-1": 413, "symmetry": "A2", "area_percent_of_strongest": "<1", "kinetic_energy_and_motion": "O 78%, Ti 22%; stretches Ti–O"}, {"frequency_cm-1": 424, "symmetry": "B1", "area_percent_of_strongest": 1, "kinetic_energy_and_motion": "O 96%; stretches Zn–O"}, {"frequency_cm-1": 440, "symmetry": "B2", "area_percent_of_strongest": 3, "kinetic_energy_and_motion": "O 89%; stretches Zn–O"}, {"frequency_cm-1": 440, "symmetry": "A1", "area_percent_of_strongest": 4, "kinetic_energy_and_motion": "O 96%; stretches Zn–O"}, {"frequency_cm-1": 452, "symmetry": "B1", "area_percent_of_strongest": 2, "kinetic_energy_and_motion": "O 97%; stretches Ti–O and Zn–O"}, {"frequency_cm-1": 458, "symmetry": "A1", "area_percent_of_strongest": 20, "kinetic_energy_and_motion": "O 82%, Ti 16%; stretches Ti–O"}, {"frequency_cm-1": 474, "symmetry": "A2", "area_percent_of_strongest": "<1", "kinetic_energy_and_motion": "O 93%; stretches Ti–O"}, {"frequency_cm-1": 476, "symmetry": "B2", "area_percent_of_strongest": 2, "kinetic_energy_and_motion": "O 78%, Ti 18%; stretches Zn–O"}, {"frequency_cm-1": 485, "symmetry": "A2", "area_percent_of_strongest": 1, "kinetic_energy_and_motion": "O 96%; stretches Zn–O"}, {"frequency_cm-1": 487, "symmetry": "B1", "area_percent_of_strongest": "<1", "kinetic_energy_and_motion": "O 92%; stretches Ti–O and Zn–O"}, {"frequency_cm-1": 504, "symmetry": "B2", "area_percent_of_strongest": 2, "kinetic_energy_and_motion": "O 86%; stretches Zn–O and Ti–O"}, {"frequency_cm-1": 504, "symmetry": "A2", "area_percent_of_strongest": 7, "kinetic_energy_and_motion": "O 91%; stretches Ti–O"}, {"frequency_cm-1": 506, "symmetry": "A1", "area_percent_of_strongest": 10, "kinetic_energy_and_motion": "O 98%; stretches Zn–O"}, {"frequency_cm-1": 510, "symmetry": "B2", "area_percent_of_strongest": 2, "kinetic_energy_and_motion": "O 98%; stretches Zn–O and Ti–O"}, {"frequency_cm-1": 525, "symmetry": "B1", "area_percent_of_strongest": 2, "kinetic_energy_and_motion": "O 97%; stretches Zn–O"}, {"frequency_cm-1": 532, "symmetry": "A2", "area_percent_of_strongest": "<1", "kinetic_energy_and_motion": "O 99%; stretches Ti–O"}, {"frequency_cm-1": 547, "symmetry": "A1", "area_percent_of_strongest": 12, "kinetic_energy_and_motion": "O 87%; stretches Ti–O"}, {"frequency_cm-1": 551, "symmetry": "B2", "area_percent_of_strongest": 2, "kinetic_energy_and_motion": "O 98%; stretches Zn–O"}, {"frequency_cm-1": 552, "symmetry": "A2", "area_percent_of_strongest": 1, "kinetic_energy_and_motion": "O 96%; stretches Zn–O"}, {"frequency_cm-1": 576, "symmetry": "A1", "area_percent_of_strongest": 9, "kinetic_energy_and_motion": "O 84%; stretches Ti–O and Zn–O"}, {"frequency_cm-1": 582, "symmetry": "B1", "area_percent_of_strongest": 2, "kinetic_energy_and_motion": "O 84%, Ti 16%; stretches Ti–O"}, {"frequency_cm-1": 582, "symmetry": "B2", "area_percent_of_strongest": 3, "kinetic_energy_and_motion": "O 95%; stretches Ti–O and Zn–O"}, {"frequency_cm-1": 674, "symmetry": "A1", "area_percent_of_strongest": 18, "kinetic_energy_and_motion": "O 78%, Ti 22%; stretches Ti–O"}, {"frequency_cm-1": 679, "symmetry": "B1", "area_percent_of_strongest": 4, "kinetic_energy_and_motion": "O 96%; stretches Ti–O"}, {"frequency_cm-1": 746, "symmetry": "B2", "area_percent_of_strongest": "<1", "kinetic_energy_and_motion": "O 98%; stretches Ti–O"}, {"frequency_cm-1": 757, "symmetry": "A2", "area_percent_of_strongest": "<1", "kinetic_energy_and_motion": "O 99%; stretches Ti–O"}], "optical_modes_by_where_symmetry_allows_them": {"Raman": "17A2", "Raman and infrared": "18A1 + 16B1 + 18B2"}, "mean_electronic_permittivity": 5.74}, "structure": {"cell": {"a": 18.09, "b": 5.168, "c": 5.225}, "sites": [["Zn", "4a", 0, 0.2442, 0], ["Zn", "8b", 0.1991, 0.2717, 0.0772], ["Ti", "8b", 0.1037, 0.2527, 0.5421], ["O", "4a", 0, 0.1319, 0.5875], ["O", "8b", 0.0779, 0.4283, 0.2042], ["O", "8b", 0.1299, 0.0777, 0.8441], ["O", "8b", 0.2046, 0.3588, 0.4567]], "relaxed_in": "r²SCAN", "starting_structure": "a calculated one from the Alexandria database"}, "ground_state": {"method": "r²SCAN", "program": "dft", "energy_above_hull_meV_per_atom": 68, "magnetic_order": "none"}, "notes_on_the_results": {"notes": ["The line at 153 cm⁻¹ is 94% as strong as the strongest, so a small error could make them change places.", "In the vibration at 206 cm⁻¹, with the largest move of an atom taken as 0.1 Å, the first-order changes of length include −0.04 to +0.05 Å for Ti–O (1.88 to 2.05 Å long, and changing most at 2.04) and −0.02 to +0.10 Å for Zn–O (1.97 to 2.23 Å long, and changing most at 2.23).", "For the three strongest lines, the sites with at least 15% of the kinetic energy are: O1 (36%), Zn2 (23%) and Ti (23%) in the A1 line at 206 cm⁻¹; Ti (48%) and Zn1 (28%) in the A1 line at 153 cm⁻¹; Zn2 (52%) in the B2 line at 209 cm⁻¹. An element's sites are numbered in the structure's order.", "A separate calculation of its harmonic spectrum, by frozen waves, found no imaginary mode at its own wavevectors."]}, "run_times": {"this_property": ["r²SCAN DFPT Γ-point phonons, permittivity and Born charges with their ground state (24 atoms, 36 k-points, further k-points of its own for the field's response): 2.6 min on 4 vCPUs (AMD EPYC 9R45).", "r²SCAN DFPT Raman tensors and χ⁽²⁾ with their ground state (24 atoms, 3×3×3 k-mesh, 5×5×5 k-mesh for the density and further k-points of its own for the field's response): 2.8 min on 16 vCPUs (AMD EPYC).", "Together these used 55 vCPU-minutes."]}}